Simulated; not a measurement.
{"formula": "HgP2", "space_group": "P6_3/mmc", "property": "lattice thermal conductivity", "of": {"temperature_K": 600}, "method": {"name": "the phonons' Boltzmann equation with three-phonon, four-phonon and isotope scattering, and wave-like tunnelling between branches, on forces from r²SCAN+rVV10", "program": "The DFT code, phono3py 4.13 and FourPhonon 1.3, with our own scripts for the force constants", "known_error": "In our tests near 300 K, some in PBEsol, crystals that were too anharmonic for this method or had imaginary modes came out at 0.3 to 4 times the measured value."}, "notes": ["Wavevectors q are in the reciprocal axes of the conventional cell.", "The values leave out spin–orbit coupling."], "caution": "Some of these results are doubtful; see the notes after them.", "values": {"conductivity_W_per_m_K": null}, "structure": {"cell": {"a": 3.264, "c": 14.633}, "sites": [["Hg", "2b", 0, 0, 0.25], ["P", "4f", "1/3", "2/3", 0.042]], "relaxed_in": "r²SCAN+rVV10", "starting_structure": "a calculated one from the Alexandria database"}, "ground_state": {"method": "r²SCAN+rVV10", "program": "dft", "energy_above_hull_meV_per_atom": 38, "magnetic_order": "none"}, "notes_on_the_results": {"notes": ["The conductivity isn't settled, since at 600 K the calculated widths of its phonons are on average 33.3% of their frequencies, counting none as over 100%, and we trust this perturbation theory only up to 8%. Without four-phonon scattering, whose calculated rates are unsure once they are so high, the mean width would be 14.6%. The fitted force constants give no imaginary phonon.", "The solution itself came to 3.85 W/(m K), as a mean over directions. That and the figures below may be far off, and count as no values. In our tests, crystals that were too anharmonic mostly came out at 0.4 to 0.9 times their measured conductivities, but CuI at 4 times. The force constants were fitted to the forces in 92 randomly displaced supercells, with Born charges found by perturbation theory with r²SCAN.", "By direction, the solution came to 5.71 W/(m K) in the plane of a and b, and 0.14 along c. The lowest isn't settled, since much of it is tunnelling between modes, which this method overestimates across weakly bound layers or chains.", "The heat capacity is 1.78 MJ/(m³ K). In displacements as large as classical thermal motion's, the cubic forces are 24% of the harmonic ones. The strongest bonds set that figure, which says little of a loosely held atom. Over all the modes, most of which carry little heat, the phonons' widths are on average 33.3% of their frequencies, and would be 14.6% without four-phonon scattering. Four-phonon collisions make 31% of the scattering of those that carry the heat.", "Half of the heat is carried by phonons below 157 cm⁻¹, and nine tenths below 407, in a spectrum that reaches 532 and whose widest gap runs from 257 to 391. Half is carried by free paths of over 10 nm, in modes that hold 5.0% of the heat capacity. Half is carried by phonons that are faster than 3.9 km/s, and half by those that live longer than 2.3 ps. These medians follow whichever modes still carry the heat, so more scattering can raise them.", "By frequency, 44% of the heat is carried below 150 cm⁻¹, and from there, in steps of 50 cm⁻¹, the shares are 35, 10, 0, 0, 0 and 7%, with 4% above 450. By branch, counted from the lowest at each wavevector, the first 6 carry 0, 0, 0, 0, 0 and 0%, and the other 12 together 99%.", "These are the 8 modes with the largest shares of the heat on this mesh of 2,205 wavevectors, each with its number of equivalent wavevectors, its frequency, speed and lifetime, and their joint share: branch 12 at q = (1/7, 1/21, 2/5), ×24, 157 cm⁻¹, 5.8 km/s, 3.1 ps, 1.1%; branch 11 at q = (1/7, 1/21, 2/5), ×24, 157 cm⁻¹, 5.9 km/s, 3.0 ps, 1.1%; branch 11 at q = (1/7, 1/21, 1/5), ×24, 157 cm⁻¹, 5.9 km/s, 2.9 ps, 1.1%; branch 11 at q = (2/21, 1/21, 1/5), ×24, 121 cm⁻¹, 6.8 km/s, 2.1 ps, 1.0%; branch 12 at q = (1/7, 1/21, 1/5), ×24, 157 cm⁻¹, 5.8 km/s, 2.8 ps, 1.0%; branch 12 at q = (2/21, 1/21, 1/5), ×24, 122 cm⁻¹, 6.7 km/s, 2.1 ps, 1.0%; branch 11 at q = (2/21, 1/21, 2/5), ×24, 122 cm⁻¹, 6.8 km/s, 2.0 ps, 1.0%; branch 10 at q = (1/7, 2/21, 2/5), ×24, 128 cm⁻¹, 4.7 km/s, 3.4 ps, 0.8%. The modes nearest Γ also stand for the longer waves that the mesh misses, so their shares, and those of the lowest frequencies, depend on the mesh. The four-phonon rates are sampled at random, so the lifetime and share of a mode that is scattered mostly that way can be far off.", "It would be 59% higher without four-phonon scattering, the same with one isotope of each element, and 7% lower by relaxation times, which treat every collision as resisting the flow. Tunnelling between modes gives 2% of it, or 0.08 W/(m K), which is left out of the shares of the heat above. In grains of 100 nm, whose walls scatter every phonon, it is 3.53 W/(m K), or 92% as much. Of the heat in those grains, tunnelling aside, half is carried below 157 cm⁻¹ and nine tenths below 415, and the lowest three branches carry 1%.", "By the fitted force constants, the lowest optical mode at Γ is 14 cm⁻¹, moving the atoms mostly perpendicular to c, with 100% of its kinetic energy on Hg; and the lowest mode of the waves that double the cell, at A, is 9 cm⁻¹, moving the atoms mostly perpendicular to c, with 82% of its kinetic energy on Hg and 18% on P. Under 40 cm⁻¹ the fit can be off by tens of cm⁻¹, and can hide a weak instability. A mode can be low because its atoms are heavy, so these shares needn't show which atom is held most loosely.", "At 600 K its phonons are strongly damped. Heat then also shifts their frequencies, which is left out, and can change the value by a third or more.", "In its harmonic spectrum, by frozen waves, a mode at Γ or on the zone's boundary is too soft, beside the calculation's noise, to be sure of its frequency or that it's real.", "The remaining notes are on the crystal's structure and ground state.", "Another structure of this formula, one built by analogy with a form of CdP₂, in space group Pna2_1, lies 34 meV per atom below the crystal.", "In r²SCAN+rVV10, a gap as narrow as this crystal's is often half the real one, or less."]}, "run_times": {"this_property": ["Drawing of randomly displaced supercells: 1 s on 4 vCPUs (AMD EPYC).", "r²SCAN+rVV10 single point, 96 runs: from 5 s (18 atoms, 48 k-points) to 37 s (30 atoms, 72 k-points) on 16 vCPUs, summing to 26 min.", "r²SCAN DFPT permittivity and Born charges with their ground state (6 atoms, 432 k-points, further k-points of its own for the field's response): 67 s on 16 vCPUs (AMD EPYC).", "phono3py and FourPhonon, phonon Boltzmann transport with three-phonon scattering and randomly sampled four-phonon processes, after a fit of force constants to given forces (6 atoms, 2,205 three-phonon q-points): 3.6 min on 16 vCPUs (Intel Xeon).", "Together these used 8.1 vCPU-hours."]}}